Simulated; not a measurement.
{"formula": "Ti3Ir2Au", "space_group": "P4/mmm", "property": "a calculation that gave no result", "of": {"calculation": "magnetocrystalline anisotropy", "settings": {"functional": "r2SCAN", "self-consistent": false}}, "method": {"name": "magnetocrystalline anisotropy, for the crystal as relaxed in r²SCAN", "program": "dft"}, "notes": ["The remaining notes are on the crystal's structure and ground state.", "r²SCAN can give a metal moments that are too large, or that the real one lacks, and can choose the wrong order."], "structure": {"cell": {"a": 2.935, "c": 10.865}, "sites": [["Ti", "1a", 0, 0, 0], ["Ti", "2g", 0, 0, 0.316], ["Ir", "2h", 0.5, 0.5, 0.1515], ["Au", "1d", 0.5, 0.5, 0.5]], "relaxed_in": "r²SCAN", "starting_structure": "a calculated one from the Alexandria database"}, "ground_state": {"method": "r²SCAN", "program": "dft", "energy_above_hull_meV_per_atom": 24, "magnetic_order": "ferromagnetic"}, "notes_on_the_results": {"notes": ["The anisotropy is not settled, since the spins' response to spin–orbit coupling could not be solved."]}, "run_times": {"this_calculation": ["r²SCAN single point with force-theorem magnetic anisotropy, stopped by an error (6 atoms, 400 k-points, spin-polarised): 11 s on 16 vCPUs (AMD EPYC)."]}}